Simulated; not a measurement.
{"formula": "MgSeO3", "space_group": "Pnma", "property": "orbital make-up of the electronic states", "method": {"name": "r²SCAN, with Löwdin's projections of the states", "program": "our DFT code", "known_error": "In our tests on 61 crystals, our DFT code and VASP agreed within 0.05 eV on a centre and 1 point on a share nine times in ten, but another choice of orbitals often changes a share by 10 to 60% of itself, and typically moves a centre by 0.1 eV, or by 0.3 for an early metal's d and 0.7 for a metal's p."}, "notes": ["Our DFT code projects the states on free atoms' orbitals, made orthogonal by Löwdin's method, and our own script averages over energy, so counts and shares are approximate.", "A shell's centre is the mean energy of the middle 80% of its filled states, over all its element's atoms, and its marks are the means around their 10% and 90% points. Its count includes its share of the bonds, so a formally empty shell has one too.", "What a shell has below the lowest energy that is counted, as in the 2s bands of N, O and F, is left out, so its count can be short.", "Energies are from the valence-band top, and states are counted down to −12 eV. A shell may have gaps between its marks, so its centre is a mean and needn't be a level. Weight in a distant band can pull a mark far out, and the centre too.", "The shares of the highest filled and the lowest empty state are means over any states that are degenerate with them. Those within 0.3 eV can differ, since a flatter band nearby can outweigh that state.", "The rest of the states lies in shells that aren't named, such as most elements' outer s, or in no orbital, as between the atoms. Most metals' empty p shells aren't projected on, so their neighbours' counts and shares take in part of that weight.", "These states are calculated without spin–orbit coupling, which would split Se 4p.", "The remaining notes are on the crystal's structure and ground state.", "A crystal with this formula and space group has been made, but this one began from another, predicted structure, and needn't have the same arrangement of atoms.", "The gap in r²SCAN is typically 20 to 30% too narrow, by our tests."], "caution": "The crystal's structure or ground state is in some doubt; see the notes after the results.", "values": {"filled_shells": {"Se 4p": {"electrons_per_atom": 2.1, "centre_eV": -4.64, "lower_mark_eV": -6.2, "upper_mark_eV": -0.7}, "O 2p": {"electrons_per_atom": 5.1, "centre_eV": -2.51, "lower_mark_eV": -6.2, "upper_mark_eV": -0.5}}, "shares_within_0.3_eV_of_the_valence_band_top_percent": {"O 2p": 87, "Se 4p": 6, "the rest": 7}, "shares_within_0.3_eV_of_the_conduction_band_bottom_percent": {"Se 4p": 50, "O 2p": 25, "the rest": 25}, "shares_of_the_highest_filled_state_percent": {"O 2p": 99, "the rest": 1}, "shares_of_the_lowest_empty_state_percent": {"Se 4p": 51, "O 2p": 21, "the rest": 29}}, "structure": {"cell": {"a": 5.584, "b": 5.393, "c": 9.163}, "sites": [["Mg", "4c", 0.0022, 0.25, 0.226], ["Se", "4c", 0.3921, 0.25, 0.9086], ["O", "4c", 0.2719, 0.25, 0.0786], ["O", "8d", 0.2411, 0.5021, 0.3277]], "relaxed_in": "r²SCAN", "starting_structure": "a calculated one from the Open Quantum Materials Database"}, "ground_state": {"method": "r²SCAN", "program": "our DFT code", "energy_above_hull_meV_per_atom": 45, "magnetic_order": "none"}, "notes_on_the_results": {"notes": ["The remaining notes are on the crystal's structure and ground state.", "The crystal lies 45 meV per atom above another structure of this formula, one built by analogy with a form of NiSeO₃, in space group C2/c."]}, "run_times": {"this_property": ["Our DFT code, r²SCAN single point with density of states (20 atoms, 75 k-points, 660-point k-mesh for the density of states): 21 s on 16 vCPUs (AMD EPYC)."]}}